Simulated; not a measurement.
{"formula": "Sc2Fe3Ga4", "space_group": "Fmmm", "property": "relaxed structure and formation energy", "method": {"name": "r²SCAN", "program": "dft", "known_error": "On magnetic metals in our tests, it missed measured formation enthalpies by 0.08 eV per atom and volumes by 2% on average. Its competing phases and elements may have used any of our builds. Put on one zero, their energies agreed within 0.13 meV per atom in nine of ten, but about one magnetic run in fifty ended in another state."}, "notes": ["A learned potential took the relaxation's first steps, and DFT finished it. No distortion of lower symmetry was looked for, except any that an order of spins or orbitals brings, so the crystal may be unstable against one.", "The hull is built from a list of measured and predicted phases of these elements, in the same method. Most of those were relaxed by a learned potential and then loosely by DFT, which in a few left the potential's cell as it was.", "In our tests the cohesive energies of 22 transition metals missed by 0.4 eV per atom on average, and a compound carries its elements' errors in proportion.", "The states at the Fermi level are averaged over about 0.1 eV.", "A label such as Fe1 counts that element's sites, in the structure's order.", "The formation energy is relative to hcp Sc (ferromagnetic in r²SCAN, unlike the real metal; the moments lower that metal by about 40 meV per Sc atom), ferromagnetic bcc Fe and α-Ga.", "Our list of phases has no other structure of this formula, so none was compared.", "r²SCAN puts the magnetic metals Cr, Fe and Co too low in energy beside many of their compounds, so one that has been made can seem unstable, most of all where that element is among its competing phases. In our tests, the formation energies of CoSb, Co₂P, Zr₂Co, HfCo₂, FeGe, FeSi and Cr₃Si lay about 0.1 to 0.2 eV per atom above measured ones, but those of Pt's alloys with Cr or Fe (CrPt₃, FePt, FePt₃ and Fe₃Pt) lay about as far below.", "r²SCAN can give a metal moments that are too large, or that the real one lacks, and can choose the wrong order."], "structure": {"cell": {"a": 5.084, "b": 8.693, "c": 12.535}, "sites": [["Sc", "8i", 0, 0, 0.3773], ["Fe", "4a", 0, 0, 0], ["Fe", "8e", 0.25, 0.25, 0], ["Ga", "16m", 0, 0.1684, 0.1657]], "relaxed_in": "r²SCAN", "before_relaxation": {"source": "a calculated one from the Alexandria database", "space_group": "Fmmm", "cell": {"a": 5.076, "b": 8.724, "c": 12.516}, "sites": [["Sc", "8i", 0, 0, 0.3796], ["Fe", "4a", 0, 0, 0], ["Fe", "8e", 0.25, 0.25, 0], ["Ga", "16m", 0, 0.1659, 0.1651]]}}, "values": {"formation_energy_eV_per_atom": -0.367, "energy_above_hull_meV_per_atom": 61, "cohesive_energy_eV_per_atom": 4.08, "band_gap_eV": 0.0, "states_at_fermi_level_per_eV_per_atom": 0.53, "unenhanced_sommerfeld_coefficient_mJ_per_K2_per_mol_of_atoms": 1.24, "density_g_per_cm3": 6.43, "volume_Å3_per_atom": 15.39, "magnetic_order": "ferromagnetic", "kind_of_order_is_decided_in_this_method": true, "net_moment_μB_per_formula_unit": 5.17, "dimensions_of_bonding": 3, "is_polar": false, "nearest_neighbours_Å": {"Fe–Fe": 2.52, "Fe–Ga": 2.54, "Sc–Ga": 2.93}, "neighbours": {"Sc": "8 Ga (2 at 2.93, 4 at 2.98 and 2 at 3.03 Å), 6 Fe (4 at 2.95 and 2 at 2.97 Å) and 1 Sc at 3.08 Å", "Fe1": "4 Fe at 2.52 Å, 4 Ga at 2.54 Å and 4 Sc at 2.97 Å [icosahedron]", "Fe2": "4 Fe (2 at 2.52 and 2 at 2.54 Å), 4 Ga at 2.54 Å and 4 Sc at 2.95 Å [icosahedron]", "Ga": "3 Fe at 2.54 Å, 4 Ga (1 at 2.55, 2 at 2.91 and 1 at 2.93 Å) and 4 Sc (1 at 2.93, 2 at 2.98 and 1 at 3.03 Å)"}, "lowest_mixture_of_other_formulas": [{"formula": "Sc3Ga5", "space_group": "Pnma", "share_of_atoms": 0.593, "formation_energy_eV_per_atom": -0.655, "structure_is_from": "the Materials Project"}, {"formula": "Fe5Ga", "space_group": "C2/m", "share_of_atoms": 0.333, "formation_energy_eV_per_atom": -0.09, "structure_is_by_analogy": true}, {"formula": "Fe3Ga", "space_group": "Pm-3m", "share_of_atoms": 0.074, "formation_energy_eV_per_atom": -0.126, "structure_is_from": "the Materials Project"}], "energy_above_that_mixture_meV_per_atom": 61}, "notes_on_the_results": {"notes": ["The relaxed crystal is itself among the listed phases, one from Alexandria."]}, "run_times": {"relaxation_and_ground_state": ["The learned potential PET-OMat, first guess at the structure, which DFT may not use (9 atoms): 11 s on 4 vCPUs (Intel Xeon).", "r²SCAN single point, 4 runs (9 atoms, spin-polarised): from 23 s (63 k-points) to 93 s (300 k-points, light settings) on 4 vCPUs (Intel Xeon), summing to 4.0 min.", "r²SCAN relaxation, 4 runs (9 atoms, spin-polarised): from 26 s (300 k-points, 7 steps) to 50 s (288 k-points, 6 steps) on 4 vCPUs, summing to 2.9 min.", "r²SCAN relaxation (18 atoms, 336 k-points, spin-polarised, 4 steps): 31 s on 16 vCPUs (AMD EPYC).", "r²SCAN single point, 20 runs: from 8 s (9 atoms, 384 k-points, light settings) to 2.1 min (9 atoms, 720 k-points, spin-polarised) on 4 vCPUs, summing to 16 min.", "r²SCAN single point with band energies (9 atoms, 672 k-points, bands at 254 k-points, spin-polarised): 69 s on 4 vCPUs (Intel Xeon 6975P-C).", "Together these used 1.8 vCPU-hours."]}}